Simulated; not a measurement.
{"formula": "Li2Pb2WO6", "space_group": "P-3", "property": "relaxed structure and formation energy", "method": {"name": "r²SCAN+rVV10", "program": "dft", "known_error": "On layered crystals in our tests, it missed measured formation enthalpies by 0.08 eV per atom and volumes by 1.9% on average. Its competing phases and elements may have used any of our builds. Put on one zero, their energies agreed within 0.13 meV per atom in nine of ten, but about one magnetic run in fifty ended in another state."}, "notes": ["A learned potential took the relaxation's first steps, and DFT finished it. No distortion of lower symmetry was looked for, except any that an order of spins or orbitals brings, so the crystal may be unstable against one.", "The values with spin–orbit coupling rest on a further run, with no atom moved. All the others leave it out. In our tests on four compounds of Pb, formation energies lay 0.12 eV per atom below measured enthalpies on average without the coupling, and 0.03 below with it.", "The hull is built from a list of measured and predicted phases of these elements, in the same method. Most of those were relaxed by a learned potential and then loosely by DFT, which in a few left the potential's cell as it was.", "In our tests the cohesive energies of 22 transition metals missed by 0.4 eV per atom on average, and a compound carries its elements' errors in proportion.", "Without spin–orbit coupling, which lowers free atoms of Tl, Pb, Bi and Po, the cohesive energy is too high.", "The formation energy is relative to bcc Li, fcc Pb, bcc W and O₂ molecules.", "Our list of phases has no other structure of this formula, so none was compared.", "The gap in r²SCAN+rVV10 is typically 20 to 30% too narrow, by our tests."], "values": {"formation_energy_eV_per_atom": -1.941, "energy_above_hull_meV_per_atom": 91, "cohesive_energy_eV_per_atom": 5.12, "band_gap_eV": 2.27, "gap_is_direct": false, "least_direct_gap_eV": 2.93, "density_g_per_cm3": 7.23, "volume_Å3_per_atom": 14.78, "magnetic_order": "none", "formation_energy_with_spin_orbit_eV_per_atom": -1.894, "band_gap_with_spin_orbit_eV": 2.21, "least_direct_gap_with_spin_orbit_eV": 2.89, "dimensions_of_bonding": 2, "is_polar": false, "nearest_neighbours_Å": {"W–O": 1.92, "Li–O": 1.93, "Pb–O": 2.2}, "neighbours": {"Li": "6 O (3 at 1.93 and 3 at 2.37 Å) [LiO₆ octahedron, uneven bonds, angles 77 to 112°]", "Pb": "3 O at 2.20 Å [PbO₃ trigonal pyramid]", "W": "6 O at 1.92 Å [WO₆ octahedron]", "O": "1 W at 1.92 Å, 2 Li at 1.93 and 2.37 Å and 1 Pb at 2.20 Å"}, "shortest_distances_of_other_pairs_Å": {"Li–Pb": 2.94, "Li–W": 3.02, "Li–Li": 3.15, "Pb–Pb": 3.7, "Pb–W": 3.84}, "lowest_mixture_of_other_formulas": [{"formula": "Li4WO5", "space_group": "P-1", "share_of_atoms": 0.455, "formation_energy_eV_per_atom": -2.426, "structure_is_by_analogy": true}, {"formula": "Pb3WO6", "space_group": "Pna2_1", "share_of_atoms": 0.455, "formation_energy_eV_per_atom": -1.79, "structure_is_by_analogy": true}, {"formula": "PbO", "space_group": "P4/nmm", "share_of_atoms": 0.091, "formation_energy_eV_per_atom": -1.271, "structure_is_from": "the Materials Project"}], "energy_above_that_mixture_meV_per_atom": 91}, "structure": {"cell": {"a": 5.158, "c": 7.054}, "sites": [["Li", "2d", "1/3", "2/3", 0.0731], ["Pb", "2d", "1/3", "2/3", 0.6561], ["W", "1a", 0, 0, 0], ["O", "6g", 0.0141, 0.3135, 0.8459]], "relaxed_in": "r²SCAN+rVV10", "before_relaxation": {"source": "a calculated one from the Alexandria database", "space_group": "P-3", "cell": {"a": 5.286, "c": 7.657}, "sites": [["Li", "2d", "1/3", "2/3", 0.0737], ["Pb", "2d", "1/3", "2/3", 0.6822], ["W", "1a", 0, 0, 0], ["O", "6g", 0.0146, 0.3122, 0.8553]]}}, "notes_on_the_results": {"notes": ["Through its 6 O, Li shares a face with 1 Pb, edges with 3 Li and 3 W, and corners with 3 Pb. Through its 3 O, Pb shares a face with 1 Li, and corners with 3 Li and 3 W. Through its 6 O, W shares edges with 6 Li, and corners with 6 Pb.", "The strongest bonds, judged by their lengths, form layers, and the shortest contact between those is Pb–Pb at 3.70 Å.", "No moments survive from a start with parallel spins.", "The band gap is indirect, from Γ to a point near k = (0.34, 0.33, 0.08). The least direct gap lies at a point near k = (0.31, 0.3, 0.1). Here k is in the reciprocal axes of the conventional cell."]}, "run_times": {"relaxation_and_ground_state": ["The learned potential PET-MAD, first guess at the structure, which DFT may not use (11 atoms): 15 s on 4 vCPUs (AMD EPYC).", "r²SCAN+rVV10 single point, 2 runs (11 atoms): 7 s (36 k-points) and 13 s (48 k-points, spin-polarised) on 4 vCPUs (Intel Xeon).", "r²SCAN+rVV10 relaxation (11 atoms, 48 k-points, 8 steps): 21 s on 4 vCPUs (Intel Xeon).", "r²SCAN+rVV10 relaxation, 2 runs (11 atoms): 7 s (72 k-points, 3 steps) and 10 s (294 k-points, 2 steps) on 16 vCPUs (Intel Xeon).", "r²SCAN+rVV10 single point with band energies, 5 runs (11 atoms, 72 k-points): from 11 s (bands at 21 k-points) to 28 s (bands at 57 k-points) on 4 vCPUs (Intel Xeon), summing to 96 s.", "r²SCAN+rVV10+SOC single point with band energies (11 atoms, 36 k-points, bands at 11 k-points): 3 s on 16 vCPUs (AMD EPYC).", "Together these used 15 vCPU-minutes."]}}